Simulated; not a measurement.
{"formula": "Mn2TeO6", "space_group": "Pbcm", "property": "electric field gradients and quadrupole couplings", "method": {"name": "r²SCAN+U (U = 1.7 eV on Mn)", "program": "dft", "known_error": "In our tests on 74 crystals, none a known magnet or with a U, 83 quadrupole couplings lay typically 10% from the measured ones, but small ones can be far off, and in four salts with nearly degenerate d orbitals Fe's Mössbauer splittings were mostly 1.6 to 3 times too large."}, "notes": ["The gradients are for atoms at rest. Vzz is the tensor's principal value of largest size. A coupling is the size of eQVzz/h, for the isotope's tabulated quadrupole moment Q (Stone, IAEA, INDC(NDS)-0833, 2021). A site's number counts its element's sites in the structure's order.", "Spin–orbit coupling is left out, which can move the gradients at and beside Te. In our tests it moved some heavy elements' by next to nothing, and Bi's in Bi₂Se₃ by over half.", "The gradients are those of the magnetic state, whose order, uneven filling of the orbitals or slight distortion can give a site a gradient or an asymmetry that the structure's symmetry forbids. Where it makes a site's atoms differ, the largest is given. An NQR line leaves out the hyperfine field of that order, which would split it.", "The remaining notes are on the crystal's structure and ground state.", "In our tests on oxides, the gap in r²SCAN with a U missed measured ones by 0.5 eV on average, and was about as often too wide as too narrow.", "r²SCAN+U can choose the wrong magnetic order, or give one to a crystal that really has none."], "caution": "Some of these results are doubtful; see the notes after them.", "structure": {"cell": {"a": 9.174, "b": 13.084, "c": 6.486}, "sites": [["Mn", "4d", 0.1509, 0.126, 0.25], ["Mn", "4d", 0.1793, 0.6237, 0.25], ["Mn", "4d", 0.3316, 0.3679, 0.25], ["Mn", "4d", 0.3365, 0.8829, 0.25], ["Te", "4d", 0.0086, 0.8748, 0.25], ["Te", "4d", 0.491, 0.1263, 0.25], ["O", "4d", 0.1419, 0.2709, 0.25], ["O", "4d", 0.1618, 0.4598, 0.25], ["O", "4d", 0.1597, 0.9796, 0.25], ["O", "4d", 0.1783, 0.7878, 0.25], ["O", "4d", 0.4915, 0.9783, 0.25], ["O", "4d", 0.496, 0.2749, 0.25], ["O", "8e", 0.0181, 0.6239, 0.0491], ["O", "8e", 0.3344, 0.1289, 0.0529], ["O", "8e", 0.3437, 0.6232, 0.0617]], "relaxed_in": "r²SCAN+U (U = 1.7 eV on Mn)", "starting_structure": "a calculated one from the Open Quantum Materials Database"}, "values": {"sites": {"Mn1": {"Vzz_1e21_V_per_m2": 4.86, "asymmetry": 0.13, "Vzz_axis": "along b (towards a neighbouring O)", "isotope": "55Mn", "quadrupole_coupling_size_MHz": 38.8, "highest_NQR_line_MHz": 11.6}, "Mn2": {"Vzz_1e21_V_per_m2": -4.89, "asymmetry": 0.81, "Vzz_axis": "along b (towards a neighbouring O)", "isotope": "55Mn", "quadrupole_coupling_size_MHz": 39.0, "highest_NQR_line_MHz": 10.6}, "Mn3": {"Vzz_1e21_V_per_m2": -3.74, "asymmetry": 0.23, "Vzz_axis": "towards a neighbouring O", "isotope": "55Mn", "quadrupole_coupling_size_MHz": 29.8, "highest_NQR_line_MHz": 8.86}, "Mn4": {"Vzz_1e21_V_per_m2": 5.08, "asymmetry": 0.25, "Vzz_axis": "at 12° to its shortest bond (to O)", "isotope": "55Mn", "quadrupole_coupling_size_MHz": 40.5, "highest_NQR_line_MHz": 12.0}, "Te1": {"Vzz_1e21_V_per_m2": -5.44, "asymmetry": 0.22}, "Te2": {"Vzz_1e21_V_per_m2": -1.71, "asymmetry": 0.84}, "O1": {"Vzz_1e21_V_per_m2": 11.8, "asymmetry": 0.9, "isotope": "17O", "quadrupole_coupling_size_MHz": 7.3, "highest_NQR_line_MHz": 1.96}, "O2": {"Vzz_1e21_V_per_m2": 11.5, "asymmetry": 1.0, "isotope": "17O", "quadrupole_coupling_size_MHz": 7.14, "highest_NQR_line_MHz": 1.89}, "O3": {"Vzz_1e21_V_per_m2": -12.0, "asymmetry": 0.72, "isotope": "17O", "quadrupole_coupling_size_MHz": 7.42, "highest_NQR_line_MHz": 2.06}, "O4": {"Vzz_1e21_V_per_m2": -12.3, "asymmetry": 0.67, "isotope": "17O", "quadrupole_coupling_size_MHz": 7.61, "highest_NQR_line_MHz": 2.12}, "O5": {"Vzz_1e21_V_per_m2": 11.9, "asymmetry": 0.84, "isotope": "17O", "quadrupole_coupling_size_MHz": 7.38, "highest_NQR_line_MHz": 2.0}, "O6": {"Vzz_1e21_V_per_m2": 11.8, "asymmetry": 0.95, "isotope": "17O", "quadrupole_coupling_size_MHz": 7.33, "highest_NQR_line_MHz": 1.96}, "O7": {"Vzz_1e21_V_per_m2": 11.5, "asymmetry": 0.93, "isotope": "17O", "quadrupole_coupling_size_MHz": 7.14, "highest_NQR_line_MHz": 1.91}, "O8": {"Vzz_1e21_V_per_m2": -11.9, "asymmetry": 0.97, "isotope": "17O", "quadrupole_coupling_size_MHz": 7.34, "highest_NQR_line_MHz": 1.95}, "O9": {"Vzz_1e21_V_per_m2": -12.0, "asymmetry": 0.68, "isotope": "17O", "quadrupole_coupling_size_MHz": 7.4, "highest_NQR_line_MHz": 2.06}}}, "ground_state": {"method": "r²SCAN+U", "program": "dft", "energy_above_hull_meV_per_atom": 0, "magnetic_order": "ferromagnetic"}, "notes_on_the_results": {"notes": ["By Löwdin's projections, Mn1's d orbitals hold 4.98 electrons, and dxy + dx²−y² − (dxz + dyz)/2 − dz² is +0.37, with z along the axis of Vzz; Mn2's d orbitals hold 4.98 electrons, and dxy + dx²−y² − (dxz + dyz)/2 − dz² is −0.38, with z along the axis of Vzz; Mn4's d orbitals hold 4.97 electrons, and dxy + dx²−y² − (dxz + dyz)/2 − dz² is +0.36, with z along the axis of Vzz. These counts move charge from anions to cations, so they compare only between sites with like neighbours, and to about 0.03 electron. A positive imbalance makes Vzz more positive, but uneven p orbitals, which aren't counted, often outweigh it.", "Where the asymmetry is near 1, Vzz's sign and axis say little.", "The remaining notes are on the crystal's structure and ground state.", "The gap depends on the magnetic order: on the k-points of the final runs in r²SCAN+U, an order with opposed spins at +13.3 meV per Mn has a gap about 0.3 eV wider than the given order's.", "The electrons with a U may settle in several states, and this is the lowest that a search found in this cell."]}, "run_times": {"this_property": ["r²SCAN+U single point with electric field gradients (72 atoms, 60 k-points, spin-polarised): 5.8 min on 16 vCPUs (Intel Xeon).", "r²SCAN+U single point (72 atoms, 60 k-points, spin-polarised): 6.3 min on 16 vCPUs (Intel Xeon).", "Together these used 3.2 vCPU-hours."]}}